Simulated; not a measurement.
{"material": "A free film of cubic (fluorite, Fm-3m) CeO2 with (110) faces, 8 layers of cations thick, at its crystal's own lattice, with 1 × (H2O taken up) on each face of the cell", "series": ["A free film of cubic (fluorite, Fm-3m) CeO2 with (110) faces, 8 layers of cations thick, at its crystal's own lattice, with both faces ended alike. What changes is the ending.", "A free film of cubic (fluorite, Fm-3m) CeO2 with (110) faces, 8 layers of cations thick, at its crystal's own lattice, with n × (H2O taken up) on each face of the cell. What changes is the number n."], "method": "Plane-wave PAW DFT in VASP 6.6.1, with static nuclei and a 600 eV cutoff, on a neutral periodic film of Ce16O34H4 with 14 Å of vacuum and a dipole correction. It was cut from the crystal's r²SCAN+rVV10 structure (indexed on a cell of 5.427, 5.427 and 5.427 Å at 90.0°, 90.0° and 90.0°), with a face of 5.427 × 7.675 Å at 90.0°. Energies are on a 2×1 k-mesh that is shifted off Γ. Levels are on a 2×2 one with Γ, which can miss a band's edge, and so are HSE06's energies, as differences from r²SCAN+rVV10's. One-shot HSE06 is HSE06's energy and levels on r²SCAN+rVV10's orbitals, without self-consistency. There is no vibrational energy, substrate or electrode. The learned potential PET-MAD, with an electrostatic term of ours, relaxed 453 arrangements of a face on 1 cut of the crystal, with the inside held, and then 48 whole films. With its steps, r²SCAN+rVV10 relaxed 3 structures, and this is the lowest that keeps the phase. The others ended +0.00 and +0.00 eV from it. No larger cell was searched, and no other phase unless the film fell into it. Every atom was free, with no symmetry. The other functionals' values are single points on that structure and on its crystal's. By our own marks, a film keeps its phase if at most a twentieth of its middle layers' bonds break, as few are new, and as vectors they lie within 0.35 Å of the crystal's on average. A bond that moves by over 1.2 Å counts as broken.", "known_errors": ["r²SCAN+rVV10's adsorption energies of water, with no vibrations, against 10 heats measured on oxides' powders: 39% off on average (our mark is 25%), and 10 are too large in size; the changes between them are 59% off (mark 50%), and 26 of 33 go the right way. This missed our marks.", "r²SCAN+rVV10's adsorption energies of water and ammonia, with no vibrations, against 6 from thermal desorption off single faces of TiO2 and MgO: 24% off on average (our mark is 25%), and 5 are too large in size; the changes between them are 40% off (mark 50%), and 6 of 6 go the right way. This met our marks.", "r²SCAN+rVV10's surface energies with water, against 7 measured on powders: 62% off on average (our mark is 25%), and 0 are too large in size; the changes between them are 92% off (mark 50%), and 13 of 17 go the right way. This missed our marks.", "The crystals' ionisation energies in HSE06, one-shot or self-consistent, against 9 from photoemission on oxides and GaN: 7% off on average (our mark is 10%), and 3 are too large in size; the changes between them are 71% off (mark 50%), and 24 of 27 go the right way. This missed our marks.", "A search with twice the effort, from another seed, found a lower form, by over 0.02 J/m², in 3 of 34 films with an ending or moved ions that keep their phase. The largest gain was 0.09 J/m², or 8% of their mean surface energy.", "The records give the forms so found, but a film with no such start may have missed as much.", "With hydrogen on the faces, the levels depend on which of several nearly tied arrangements is lowest. In 33 of our first 94 watered films with several forms, those within 0.1 eV of each other differed by over 0.5 eV in the vacuum's step, and by up to 1.9 eV, or 30% of an ionisation energy.", "In PBEsol, Quantum ESPRESSO's energies for each area differ from VASP's by 1.1% on average, in 82 of our bare films.", "On average over the 20 of our bare CeO2 films that had both, one-shot HSE06 differs from self-consistent HSE06 by 1.1% in the energy for each area, -0.05 eV (-0.7%) in the ionisation energy and +1.02 eV (+32.1%) in the gap."], "thickness_at_the_crystal's_density_nm": 1.53, "r²SCAN+rVV10_phase": "Of the 96 bonds that its middle has as cut, it has broken 0, and it has made 0 new. As vectors they lie 0.06 Å from the crystal's. The coordination there is 8.0. So it keeps its phase.", "energies": {"about": "The film's energy over that of its crystal and the gases, for the area of its two faces, so it's their mean. The cell takes up 2 H2O, as free molecules at 0 K.", "surface_energy_J_per_m2": {"r²SCAN+rVV10": 0.995, "r²SCAN": 0.811, "PBEsol": 0.789, "LDA": 0.892, "one-shot HSE06": 0.74, "spread_as_percent_of_the_main_value": 26}, "the_compound's_usual_phase": "cubic (fluorite, Fm-3m)", "the_film's_energy_over_that_phase's_crystal_and_the_gases_meV_per_cation": {"r²SCAN+rVV10": 323.5, "r²SCAN": 263.5, "PBEsol": 256.5, "LDA": 289.8, "one-shot HSE06": 240.6}, "coverage": "2.40 × (H2O taken up) per nm²", "energy_of_the_change_from_the_bare_film_eV": {"for": "each (H2O taken up)", "r²SCAN+rVV10": -1.142, "r²SCAN": -1.056, "PBEsol": -0.948, "LDA": -1.168, "one-shot HSE06": -1.097, "methods_agree_on_the_sign": "yes"}}, "r²SCAN+rVV10_stress": {"about": "The film's stress beyond its crystal's, as the mean of its two faces. It's positive where a face would shrink, and x is along the cell's first axis.", "surface_stress_N_per_m": {"xx": -0.35, "yy": 2.0, "xy": 0.09}}, "levels_eV": {"the_top's_vacuum_over_the_bottom's": {"r²SCAN+rVV10": 0.04, "r²SCAN": 0.04, "PBEsol": 0.05, "LDA": 0.05}, "about_the_edges": "Against the vacuum beside each face. The film's own edges are its last filled and first empty levels, wherever in the film they lie. The crystal's edges are those of the bulk, placed by the mean potential at the middle layers' cations, so they leave out surface states and confinement.", "the_film's_own_edges": {"r²SCAN+rVV10": {"top": {"ionisation_energy": 6.25, "electron_affinity": 4.19}, "bottom": {"ionisation_energy": 6.2, "electron_affinity": 4.15}, "gap": 2.05}, "one-shot HSE06": {"top": {"ionisation_energy": 6.82, "electron_affinity": 2.47}, "bottom": {"ionisation_energy": 6.77, "electron_affinity": 2.42}, "gap": 4.35}}, "the_crystal's_edges": {"r²SCAN+rVV10": {"top": {"ionisation_energy": 6.4, "electron_affinity": 4.21}, "bottom": {"ionisation_energy": 6.35, "electron_affinity": 4.17}, "gap": 2.18}, "one-shot HSE06": {"top": {"ionisation_energy": 6.93, "electron_affinity": 2.49}, "bottom": {"ionisation_energy": 6.88, "electron_affinity": 2.45}, "gap": 4.44}}, "change_in_the_crystal's_ionisation_energy_from_the_bare_film_as_the_faces'_mean": {"r²SCAN+rVV10": 0.87, "one-shot HSE06": 0.87, "methods_agree_on_the_sign": "yes"}}, "r²SCAN+rVV10_structure": {"about": "Coordinations are Hoppe's effective ones, with their weighted bond lengths. An anion's charge is Bader's, with its hydrogens'. A face's anions are those down to 1.2 Å under its outer layer of cations.", "space_group_within_0.05_A": "P1", "its_cut_leaves_two_like_faces": true, "the_crystal": {"coordination": 8.0, "bond_A": 2.35, "bader_charge_e": 2.38, "anions": ["8 O on 4 cations at 2.35 Å, -1.19 e"]}, "layers_of_cations_from_the_top": {"coordination": [6.0, 7.8, 8.0, 8.0, 8.0, 8.0, 7.8, 6.0], "bond_A": [2.275, 2.348, 2.35, 2.35, 2.35, 2.35, 2.348, 2.275], "bader_charge_e": [2.37, 2.38, 2.38, 2.38, 2.38, 2.38, 2.38, 2.37]}, "spacings_between_them_A": [1.81, 1.97, 1.896, 1.937, 1.896, 1.971, 1.809], "their_changes_from_the_crystal's_percent": [-5.7, 2.7, -1.2, 1.0, -1.2, 2.7, -5.7], "each_face's_anions_and_any_foreign_ones_inside": {"top": ["3 O on 3 cations at 2.28 Å, -1.15 e", "1 OH on 1 cation at 2.12 Å, -0.61 e", "1 OH on 3 cations at 2.52 Å, -0.68 e"], "bottom": ["3 O on 3 cations at 2.28 Å, -1.15 e", "1 OH on 1 cation at 2.12 Å, -0.61 e", "1 OH on 3 cations at 2.52 Å, -0.68 e"]}, "cell_A": [[5.427, 0.0, 0.0], [0.0, 7.675, 0.0], [0.0, 0.0, 33.2]], "fractional_positions": {"H": "0.6455 0.3079 0.7896; 0.0986 0.9986 0.7271; 0.5993 0.2488 0.2740; 0.1179 0.5607 0.2104", "O": "0.5603 0.2579 0.7670; 0.2434 0.9961 0.7101; 0.7638 0.5101 0.7018; 0.2859 0.5081 0.7006; 0.7379 0.9907 0.6993; 0.2646 0.2416 0.6468; 0.2679 0.7615 0.6456; 0.7667 0.2544 0.6455; 0.7649 0.7463 0.6431; 0.2595 0.5012 0.5887; 0.7550 0.0029 0.5877; 0.2544 0.0015 0.5867; 0.7577 0.4987 0.5866; 0.2587 0.2530 0.5300; 0.7582 0.7521 0.5296; 0.2582 0.7493 0.5293; 0.7584 0.2498 0.5292; 0.2584 0.0026 0.4720; 0.7582 0.5032 0.4718; 0.2579 0.4994 0.4718; 0.7584 0.9990 0.4716; 0.2576 0.7496 0.4147; 0.7544 0.2522 0.4147; 0.2550 0.2523 0.4136; 0.7594 0.7504 0.4126; 0.2648 0.9964 0.3581; 0.2666 0.5047 0.3559; 0.7678 0.0116 0.3558; 0.7645 0.4916 0.3544; 0.2373 0.2412 0.3020; 0.7856 0.7584 0.3007; 0.2635 0.7601 0.2994; 0.7430 0.2457 0.2912; 0.0523 0.5066 0.2342", "Ce": "0.5223 0.2595 0.7035; 0.5226 0.7413 0.6981; 0.0166 0.4994 0.6473; 0.0022 0.0025 0.6453; 0.5086 0.2518 0.5877; 0.5089 0.7506 0.5862; 0.0071 0.5004 0.5299; 0.0084 0.0017 0.5297; 0.5084 0.2523 0.4718; 0.5070 0.7499 0.4712; 0.0086 0.0009 0.4150; 0.0087 0.5015 0.4137; 0.5020 0.2528 0.3561; 0.5164 0.7495 0.3540; 0.0224 0.9916 0.3032; 0.0218 0.5097 0.2978"}}, "run_times": ["a crystal's r²SCAN+rVV10 relaxation in VASP, with steps from PET-MAD (12 atoms): 352 s on 16 vCPUs (AMD EPYC).", "a search of the faces with the learned potential PET-MAD, 5 runs (48 to 54 atoms): 314 to 558 s each on 16 vCPUs (AMD EPYC, Intel Xeon).", "a film's r²SCAN+rVV10 relaxation in VASP, with steps from PET-MAD, 8 runs (48 to 54 atoms): 618 to 2,196 s each on 16 vCPUs (AMD EPYC, Intel Xeon).", "relaxations with the learned potential PET-MAD, 2 runs (48 to 54 atoms): 57 to 60 s each on 8 vCPUs (AMD EPYC, Intel Xeon).", "a film's single points in VASP, in r²SCAN+rVV10, r²SCAN, PBEsol and the LDA, with Bader's charges by critic2, 2 runs (48 to 54 atoms): 1,208 to 1,355 s each on 16 vCPUs (AMD EPYC).", "a film's one-shot HSE06 single point in VASP, after one in r²SCAN+rVV10, 2 runs (48 to 54 atoms): 987 to 1,907 s each on 16 vCPUs (AMD EPYC, Intel Xeon).", "a crystal's single points in VASP, in r²SCAN+rVV10, r²SCAN, PBEsol and the LDA, with Bader's charges by critic2 (12 atoms): 156 s on 8 vCPUs (AMD EPYC).", "a crystal's one-shot HSE06 single point in VASP, after one in r²SCAN+rVV10, 2 runs (12 atoms): 147 to 158 s each on 8 vCPUs (AMD EPYC).", "a crystal's single points in VASP, in r²SCAN+rVV10, r²SCAN, PBEsol and the LDA, with Bader's charges by critic2 (12 atoms): 230 s on 16 vCPUs (AMD EPYC).", "a film's HSE06 single point in VASP, after one in r²SCAN+rVV10 (48 atoms): 6,214 s on 32 vCPUs (Intel Xeon).", "a crystal's HSE06 single point in VASP, after one in r²SCAN+rVV10 (12 atoms): 1,293 s on 16 vCPUs (AMD EPYC).", "a molecule's r²SCAN+rVV10 relaxation in VASP, and its single points in the other functionals (3 atoms): 457 s on 16 vCPUs (AMD EPYC)."]}